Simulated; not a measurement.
{"formula": "Tl3Sc(PO4)2", "space_group": "P-3m1", "property": "refractive index and optical absorption", "method": {"name": "r²SCAN by independent particles, moved to HSE06's gap, without excitons, local fields, phonons or spin–orbit coupling", "program": "dft", "known_error": "In our tests on 54 crystals with direct gaps over 1.2 eV, it missed the refractive index measured below the gap by 3% on average, while Abbe numbers were about a quarter too high, and absorption near the edge was often only half the measured."}, "notes": ["If p, d or f levels of Tl form a band edge, spin–orbit coupling mixes them, which can brighten a weak or forbidden transition, though not one that parity forbids.", "The onsets share the error of HSE06's gap. In our tests on 56 compounds of Tl, Pb or Bi, HSE06 without spin–orbit coupling missed the measured gap by 0.5 eV on average, and was usually too wide.", "Coordinates of k are in the reciprocal axes of the conventional cell.", "The remaining notes are on the crystal's structure and ground state.", "The gap in r²SCAN is typically 20 to 30% too narrow, by our tests.", "With spin–orbit coupling a gap in r²SCAN is usually too narrow, so it needn't be nearer the real one than the gap without."], "caution": "Some of these results are doubtful; see the notes after them.", "structure": {"cell": {"a": 5.493, "c": 8.17}, "sites": [["Tl", "1a", 0, 0, 0], ["Tl", "2d", "1/3", "2/3", 0.2245], ["Sc", "1b", 0, 0, 0.5], ["P", "2d", "1/3", "2/3", 0.7103], ["O", "2d", "1/3", "2/3", 0.8972], ["O", "6i", 0.1799, 0.8201, 0.6477]], "relaxed_in": "r²SCAN", "starting_structure": "a calculated one, made by putting other elements into a structure from the Materials Project or the Crystallography Open Database and relaxing it with the learned potential PET-OMat"}, "values": {"refractive_index_at_long_wavelengths": 2.0, "electronic_permittivity": 4.0, "refractive_index_at_589_nm": 2.05, "refractive_index_at_589_nm_by_polarisation": {"across c": 2.08, "along c": 2.0}, "birefringence_at_long_wavelengths": 0.067, "birefringence_at_589_nm": 0.078, "abbe_number": 26, "onset_of_direct_absorption_at_1_per_μm_eV": 4.73, "onset_above_band_gap_eV": 0.12, "onset_of_direct_absorption_at_10_per_μm_eV": 4.88, "direct_absorption_at_589_nm_per_μm": 0, "efficiency_of_an_ideal_solar_cell_0.5_μm_thick_by_direct_absorption_percent": 0.0}, "ground_state": {"method": "r²SCAN", "program": "dft", "energy_above_hull_meV_per_atom": 25, "magnetic_order": "none"}, "notes_on_the_results": {"notes": ["Every transition is moved up by 0.70 eV, which makes the least direct gap 4.71 eV, as in HSE06. The band gap in HSE06 is 4.62 eV, and without phonons nothing is absorbed between the two.", "The transition across r²SCAN's least direct gap, at a point near k = (0.47, 0, 0.4), is weak: its Kane energy 2|p|²/m is 0.08 eV, as a mean over polarisations (0.12 across c and 0.00 along c). The first transition at that point whose mean Kane energy is 1 eV or more lies 0.10 eV higher.", "Up to 12 eV, the mean ε₂, smoothed by 0.1 eV, has peaks of 4.0 at 5.3 eV, 7.6 at 7.3 eV and 3.5 at 9.4 eV.", "Spin–orbit coupling, which is left out, narrows the least direct gap by 0.22 eV, and may move the onsets by as much."]}, "run_times": {"this_property": ["HSE06 single point with band energies (14 atoms, 36 k-points, bands at 5 k-points): 28 s on 16 vCPUs (Intel Xeon).", "r²SCAN single point with independent-particle optics (14 atoms, 100 k-points, 104 bands, k·p interpolation between the k-points): 50 s on 4 vCPUs (Intel Xeon).", "r²SCAN single point with independent-particle optics (14 atoms, 100 k-points, 1 k-point for the optics, 31 empty bands): 9 s on 4 vCPUs (AMD EPYC).", "Together these used 11 vCPU-minutes."]}}